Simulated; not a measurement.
{"formula": "TmTe", "space_group": "Fm-3m", "property": "relaxed structure and ground state", "method": {"name": "PBEsol+U (U = 5 eV on Tm)", "program": "dft", "in_general": "The crystal is relaxed with density functional theory in a plane-wave PAW code, using PBEsol+U, with spin. That is PBEsol, a GGA functional, with Dudarev's U of 5 eV on Sm, 5 eV on Tb and 5 eV on Tm. DFT starts from a learned potential's guess (PET-MAD or PET-OMat) where that lies near the starting structure, and from the starting structure too where the guess goes far. A few collinear magnetic orders are tried wherever a moment survives, and the relaxation keeps the starting symmetry unless such an order, or an order of the orbitals, lowers it. All this is at 0 K, for perfectly ordered crystals, without zero-point energy, spin–orbit coupling or long-range dispersion forces.", "caveats": ["The formation energy may be measured from another state of elemental Tm than the real one, which is trivalent (Temmerman et al., arXiv:cond-mat/0610263). With 4f in the valence, our tests mostly made that metal partly or wholly divalent.", "Spin–orbit coupling, which is left out, may narrow or close this gap. In our tests on 257 tellurides, pooled over methods from PBE and r²SCAN to hybrids and G₀W₀, it took 0.2 eV off the gap in the median, and up to 0.6.", "The U of 5 eV was chosen here among published values, partly by the measured gaps of the lanthanides' sesquioxides, of which this crystal isn't one.", "Its ground states have the 4f electrons of Tm in the valence, without multiplets, so a moment is a spin moment alone. The real Tm²⁺ ion also has a larger orbital moment."]}, "notes": ["The formation energy may be measured from another state of elemental Tm than the real one, which is trivalent (Temmerman et al., arXiv:cond-mat/0610263). With 4f in the valence, our tests mostly made that metal partly or wholly divalent."], "caution": "Some of these results are doubtful; see the notes after them.", "structure": {"cell": {"a": 6.272}, "sites": [["Tm", "4a", 0, 0, 0], ["Te", "4b", 0.5, 0.5, 0.5]], "relaxed_in": "PBEsol+U (U = 5 eV on Tm)", "starting_structure": "a measured one from the Crystallography Open Database", "before_relaxation": {"space_group": "Fm-3m", "cell": {"a": 6.338}, "sites": [["Tm", "4a", 0, 0, 0], ["Te", "4b", 0.5, 0.5, 0.5]]}}, "values": {"volume_Å3_per_atom": 30.84, "density_g_per_cm3": 7.98, "formation_energy_eV_per_atom": -1.609, "band_gap_eV": 0.18, "least_direct_gap_eV": 0.78, "magnetic_order": "ferromagnetic", "net_spin_moment_μB_per_formula_unit": 1.0, "largest_atomic_spin_moment_μB": 1.01}, "measured": ["Measured at an unlisted temperature: a = 6.338 Å (Abdusalyamova et al., Journal of Alloys and Compounds 205, 107, 1994; COD 1539394). The relaxed volume is 3.1% smaller."], "notes_on_the_results": {"notes": ["Relaxed TmTe: space group Fm-3m, 2 atoms in the primitive cell, 30.84 Å³ per atom, 7.98 g/cm³", "Neighbours: Tm has 6 Te at 3.14 Å [TmTe₆ octahedron]. Te has 6 Tm at 3.14 Å.", "DFT ends in this structure both from the starting structure and from a learned potential's guess.", "Formation energy: −1.609 eV per atom, from bcc Tm (space group Im-3m, not its usual form, antiferromagnetic in PBEsol+U) and trigonal Te (space group P3_121).", "Tm's 4f electrons are in the valence, without spin–orbit coupling or multiplets, so its moment is a spin moment alone. The real Tm²⁺ ion also has a larger orbital moment.", "Magnetism: undecided, since the lowest states are too close to rank with confidence. One has opposed spins and no net moment, and the results here are for another, which is ferromagnetic, with a net moment of 1.00 μB per formula unit (μ₀M = 0.189 T). The pairs that Te bridges at over 140° are Tm–Te–Tm at 6.27 Å (180°). The moments within atomic spheres, whose radii are about 0.4 of each atom's shortest bond and so grow with it, are Tm 1.01 μB.", "No state is clearly lower than this one, of those found from five collinear starts. On the structure relaxed from parallel spins, rougher runs with fewer k-points give the states these energies in meV per Tm, by the share of Tm–Tm pairs that are opposed: 2/3 at 4.44 Å and 1/3 at 6.27 Å, −0.3; half at 4.44 Å and all at 6.27 Å, −0.2; 2/3 at 4.44 Å and none at 6.27 Å, −0.2; parallel, 0. With the full k-points, and relaxed only where that promised a gain, the best other state lies 0.2 meV per Tm lower. That is within these runs' error, and here parallel spins are shown. The gap depends on the order: in PBEsol+U and on the same k-points, the other state, with opposed spins and no net moment, has a gap that is 0.15 eV wider. The list leaves out the state without moments, which lies at +2224.", "Occupations of the f shells' natural orbitals, out of 1 for each spin, with U = 5 eV on Tm: Tm, majority 1.00 × 7 and minority 1.00 × 3, 0.99 × 3, 0.00.", "These electrons may settle in several states, and this is the lowest that a search found in this cell.", "Band gap (PBEsol+U): 0.18 eV, from the top of the valence bands at Γ in the minority spin to the bottom of the conduction bands at X in the other. The least direct gap within one spin is 0.78 eV, at X. Spin–orbit coupling, which is left out, may narrow or close this gap. In our tests on 257 tellurides, pooled over methods from PBE and r²SCAN to hybrids and G₀W₀, it took 0.2 eV off the gap in the median, and up to 0.6."]}, "run_times": {"this_calculation": ["The learned potential PET-OMat, first guess at the structure, which DFT may not use (2 atoms): 6 s on 4 vCPUs (AMD EPYC).", "PBEsol+U single point, 18 runs: from 3 s (2 atoms, 6×6×6 k-mesh, spin-polarised) to 1.9 min (8 atoms, 216 k-points, spin-polarised) on 4 vCPUs (Intel Xeon), summing to 5.1 min.", "PBEsol+U search for the lowest filling of the orbitals, 3 runs (2 atoms, 4×4×4 k-mesh, spin-polarised, light settings): 2 to 4 s each on 4 vCPUs (Intel Xeon), summing to 8 s.", "PBEsol+U relaxation, 2 runs (2 atoms, spin-polarised): 7 s (5×5×5 k-mesh, 3 steps) and 25 s (12×12×12 k-mesh, 5 steps) on 4 vCPUs (Intel Xeon).", "PBEsol+U single point with band energies, 2 runs (2 atoms, 864 k-points, spin-polarised): 15 s (bands at 5 k-points) and 16 s (bands at 72 k-points) on 4 vCPUs (Intel Xeon).", "Together these used 26 vCPU-minutes."]}}